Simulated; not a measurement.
{"formula": "Mg3[BPO4(OH)3]2·6H2O", "space_group": "P-1", "property": "band gap", "method": {"name": "HSE06, without phonons or spin–orbit coupling, but for the values that name the coupling", "program": "dft"}, "notes": ["Coordinates of k are in the reciprocal axes of the conventional cell."], "structure": {"cell": {"a": 6.25, "b": 6.286, "c": 9.689, "alpha": 83.33, "beta": 83.95, "gamma": 73.34}, "sites": [["Mg", "1a", 0, 0, 0], ["Mg", "2i", 0.3196, 0.3357, 0.3336], ["H", "2i", 0.1368, 0.3416, 0.8465], ["H", "2i", 0.1468, 0.1548, 0.5682], ["H", "2i", 0.158, 0.3869, 0.5998], ["H", "2i", 0.2962, 0.6878, 0.1228], ["H", "2i", 0.3156, 0.6751, 0.4642], ["H", "2i", 0.3464, 0.1352, 0.8546], ["H", "2i", 0.3224, 0.3378, 0.0502], ["H", "2i", 0.4435, 0.6669, 0.8967], ["H", "2i", 0.5161, 0.9065, 0.3655], ["B", "2i", 0.236, 0.8739, 0.2873], ["P", "2i", 0.1367, 0.7551, 0.7218], ["O", "2i", 0.0114, 0.0132, 0.3391], ["O", "2i", 0.0131, 0.5788, 0.7115], ["O", "2i", 0.1716, 0.7678, 0.8741], ["O", "2i", 0.2146, 0.216, 0.9099], ["O", "2i", 0.2298, 0.8441, 0.1405], ["O", "2i", 0.2382, 0.26, 0.5448], ["O", "2i", 0.2806, 0.6612, 0.3692], ["O", "2i", 0.3551, 0.7116, 0.631], ["O", "2i", 0.4025, -0.0058, 0.3035], ["O", "2i", 0.3914, 0.3947, 0.1187]], "relaxed_in": "r²SCAN+rVV10", "starting_structure": "a measured one from the Crystallography Open Database"}, "values": {"band_gap_eV": 7.2, "gap_type": "indirect", "valence_top_at": "zone-boundary point k = (0.5, 0.5, 0.5)", "conduction_bottom_at": "Γ", "least_direct_gap_eV": 7.33, "least_direct_gap_at": "Γ", "band_gap_with_spin_orbit_eV": 7.2}, "ground_state": {"method": "r²SCAN+rVV10", "program": "dft", "energy_above_hull_meV_per_atom": 0, "band_gap_eV": 5.86, "magnetic_order": "none"}, "notes_on_the_results": {"notes": ["Spin–orbit coupling doesn't change the gap in r²SCAN on this structure, and so is taken not to change HSE06's."], "on_the_method": {"known_error": "In our tests on 19 crystals other than halides to which it gave over 6 eV, HSE06 missed the measured gap, mostly an edge of absorption, by 0.65 eV on average, and was usually too narrow."}}, "run_times": {"this_property": ["HSE06 single point with band energies (45 atoms, 18 k-points, bands at 6 k-points): 32 s on 16 vCPUs (AMD EPYC).", "r²SCAN single point, 2 runs (45 atoms): 8 s (32 k-points) and 20 s (108 k-points) on 16 vCPUs (AMD EPYC).", "r²SCAN single point with band energies, 3 runs (45 atoms, 32 k-points): from 10 s (bands at 15 k-points) to 25 s (bands at 134 k-points) on 16 vCPUs (AMD EPYC), summing to 48 s.", "r²SCAN+SOC single point with band energies (45 atoms, 32 k-points, with a search for the band edges over many further k-points): 25 s on 16 vCPUs (AMD EPYC).", "Together these used 35 vCPU-minutes.", "Of these, the runs added for a study of the band edges with spin–orbit coupling (methods run: r²SCAN, r²SCAN+SOC) used 27 vCPU-minutes.", "A calculation may also rest on runs that weren't added for it."]}}